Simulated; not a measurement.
{"series": "Core levels of the products of the adsorption of the disubstituted silanes, SiH2X2, on bare GaN(10-10)", "what_changes": "the group X", "about": "These values are gathered from the members' own records, and the series may have further members that aren't given here. A pair of members is compared in the methods that have both. The methods disagree on it if two put it in opposite orders, each by more than any stated margin, and it's otherwise too close to tell if one is within that margin. Signs are counted likewise. A percentage is null where the mean size is within the margin. Agreement between methods doesn't show that they're right.", "quantities": [{"quantity": "Si 2p3/2 binding energy from the clean face's vacuum level, in eV", "methods_and_checks": ["Plane-wave PAW DFT in VASP 6.6.1, as the difference of total energies with and without a core hole, corrected on a surface for the hole's periodic images. Each functional takes the same structure, which r²SCAN+rVV10 in our DFT code relaxed, mostly from a learned potential's proposal. Each element's binding energies are tied to one measured line, so the functionals' agreement on their size shows little, and it's their changes between members that test them. The runs have a frozen core, and on our test molecules r²SCAN's 2p shifts of Al, Si, P and S were on average 6 to 7% larger than all-electron PySCF's, by up to 0.6 eV, and some metals' were off by as large a share or more. A small shift whose initial- and final-state parts nearly cancel can be off by a larger one. A member with unlike atoms of an element gives the sort that its note names. Unless the quantity names an element, that atom can be of another element from one member to the next, as the one that binds comes first. Outside metals each face has its own zero, its vacuum level, so a change of binding energy between faces includes that of their potentials, and spectra wouldn't show it as it stands. Members can differ in their site and coverage, and their own records have the known errors."], "members": [{"member": "SiH2Cl2", "note": "2p3/2 of Si in ClH2Si, bonded to 2 H and Cl, and to N of the surface; its sort is unchecked against measurements", "r²SCAN": 106.8, "HSE06": 106.83, "PBEsol": 106.71}, {"member": "SiH2I2", "note": "2p3/2 of Si in H2ISi, bonded to 2 H and I, and to N of the surface; its sort is unchecked against measurements", "r²SCAN": 106.47, "HSE06": 106.52, "PBEsol": 106.42}], "agreement": {"margin": 0.1, "all methods": {"on_each_member's_sign": {"agree": 2, "disagree": 0}, "on_each_pair's_order": {"agree": 1, "disagree": 0}}, "HSE06 against r²SCAN": {"on_each_member's_sign": {"agree": 2, "disagree": 0}, "on_each_pair's_order": {"agree": 1, "disagree": 0}, "mean_difference": 0.04, "mean_absolute_difference_as_percent_of_the_mean_size": 0.0, "mean_absolute_difference_in_changes_between_members_as_percent_of_their_mean_size": 6.1}, "PBEsol against r²SCAN": {"on_each_member's_sign": {"agree": 2, "disagree": 0}, "on_each_pair's_order": {"agree": 1, "disagree": 0}, "mean_difference": -0.07, "mean_absolute_difference_as_percent_of_the_mean_size": 0.1, "mean_absolute_difference_in_changes_between_members_as_percent_of_their_mean_size": 12.1}}}, {"quantity": "shift of the named atom's line from the free molecule's, in eV", "methods_and_checks": ["Plane-wave PAW DFT in VASP 6.6.1, as the difference of total energies with and without a core hole, corrected on a surface for the hole's periodic images. Each functional takes the same structure, which r²SCAN+rVV10 in our DFT code relaxed, mostly from a learned potential's proposal. Each element's binding energies are tied to one measured line, so the functionals' agreement on their size shows little, and it's their changes between members that test them. The runs have a frozen core, and on our test molecules r²SCAN's 2p shifts of Al, Si, P and S were on average 6 to 7% larger than all-electron PySCF's, by up to 0.6 eV, and some metals' were off by as large a share or more. A small shift whose initial- and final-state parts nearly cancel can be off by a larger one. A member with unlike atoms of an element gives the sort that its note names. Unless the quantity names an element, that atom can be of another element from one member to the next, as the one that binds comes first. Outside metals each face has its own zero, its vacuum level, so a change of binding energy between faces includes that of their potentials, and spectra wouldn't show it as it stands. Members can differ in their site and coverage, and their own records have the known errors."], "members": [{"member": "SiH2Cl2", "note": "2p3/2 of Si in ClH2Si, bonded to 2 H and Cl, and to N of the surface; counted from free SiH2Cl2's Si bonded to 2 H and 2 Cl; its sort is unchecked against measurements", "r²SCAN": -2.05, "HSE06": -2.05, "PBEsol": -2.03}, {"member": "SiH2I2", "note": "2p3/2 of Si in H2ISi, bonded to 2 H and I, and to N of the surface; counted from free SiH2I2's Si bonded to 2 H and 2 I; its sort is unchecked against measurements", "r²SCAN": -1.55, "HSE06": -1.55, "PBEsol": -1.55}], "agreement": {"margin": 0.1, "all methods": {"on_each_member's_sign": {"agree": 2, "disagree": 0}, "on_each_pair's_order": {"agree": 1, "disagree": 0}}, "HSE06 against r²SCAN": {"on_each_member's_sign": {"agree": 2, "disagree": 0}, "on_each_pair's_order": {"agree": 1, "disagree": 0}, "mean_difference": 0.0, "mean_absolute_difference_as_percent_of_the_mean_size": 0.0, "mean_absolute_difference_in_changes_between_members_as_percent_of_their_mean_size": 0.0}, "PBEsol against r²SCAN": {"on_each_member's_sign": {"agree": 2, "disagree": 0}, "on_each_pair's_order": {"agree": 1, "disagree": 0}, "mean_difference": 0.01, "mean_absolute_difference_as_percent_of_the_mean_size": 0.6, "mean_absolute_difference_in_changes_between_members_as_percent_of_their_mean_size": 4.0}}}, {"quantity": "shift from the substrate's own line, of a surface atom that the species has changed, in eV", "methods_and_checks": ["Plane-wave PAW DFT in VASP 6.6.1, as the difference of total energies with and without a core hole, corrected on a surface for the hole's periodic images. Each functional takes the same structure, which r²SCAN+rVV10 in our DFT code relaxed, mostly from a learned potential's proposal. Each element's binding energies are tied to one measured line, so the functionals' agreement on their size shows little, and it's their changes between members that test them. The runs have a frozen core, and on our test molecules r²SCAN's 2p shifts of Al, Si, P and S were on average 6 to 7% larger than all-electron PySCF's, by up to 0.6 eV, and some metals' were off by as large a share or more. A small shift whose initial- and final-state parts nearly cancel can be off by a larger one. A member with unlike atoms of an element gives the sort that its note names. Unless the quantity names an element, that atom can be of another element from one member to the next, as the one that binds comes first. Outside metals each face has its own zero, its vacuum level, so a change of binding energy between faces includes that of their potentials, and spectra wouldn't show it as it stands. Members can differ in their site and coverage, and their own records have the known errors."], "members": [{"member": "SiH2Cl2", "note": "2p3/2 of surface Ga bonded to 3 N, and to Cl of the species; the mean of 1 at 0.44 and 1 at 0.91 in r²SCAN; its sort is unchecked against measurements", "r²SCAN": 0.68, "HSE06": 0.71, "PBEsol": 0.64}, {"member": "SiH2I2", "note": "2p3/2 of surface Ga bonded to 3 N, and to I of the species; the mean of 1 at 0.27 and 1 at 0.89 in r²SCAN; its sort is unchecked against measurements", "r²SCAN": 0.58, "HSE06": 0.62, "PBEsol": 0.56}], "agreement": {"margin": 0.1, "all methods": {"on_each_member's_sign": {"agree": 2, "disagree": 0}, "on_each_pair's_order": {"agree": 0, "disagree": 0, "too_close_to_tell": 1}}, "HSE06 against r²SCAN": {"on_each_member's_sign": {"agree": 2, "disagree": 0}, "on_each_pair's_order": {"agree": 0, "disagree": 0, "too_close_to_tell": 1}, "mean_difference": 0.035, "mean_absolute_difference_as_percent_of_the_mean_size": 5.6, "mean_absolute_difference_in_changes_between_members_as_percent_of_their_mean_size": 10.0}, "PBEsol against r²SCAN": {"on_each_member's_sign": {"agree": 2, "disagree": 0}, "on_each_pair's_order": {"agree": 0, "disagree": 0, "too_close_to_tell": 1}, "mean_difference": -0.03, "mean_absolute_difference_as_percent_of_the_mean_size": 4.8, "mean_absolute_difference_in_changes_between_members_as_percent_of_their_mean_size": 20.0}}}]}